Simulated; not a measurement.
{"formula": "V3W2O12", "space_group": "Pbcn", "property": "relaxed structure and formation energy", "method": {"name": "r²SCAN+U (U = 1 eV on V and 3 eV on W)", "program": "dft", "known_error": "On oxides and halides with a U in our tests, it missed measured formation enthalpies by 0.03 eV per atom and volumes by 1% on average. Its competing phases and elements may have used any of our builds. Put on one zero, their energies agreed within 0.13 meV per atom in nine of ten, but about one magnetic run in fifty ended in another state."}, "notes": ["A learned potential took the relaxation's first steps, and DFT finished it. No distortion of lower symmetry was looked for, except any that an order of spins or orbitals brings, so the crystal may be unstable against one.", "The values with spin–orbit coupling rest on a further run, with no atom moved and the spins started along c. All the others leave it out.", "The hull is built from a list of measured and predicted phases of these elements, in the same method. Most of those were relaxed by a learned potential and then loosely by DFT, which in a few left the potential's cell as it was.", "The energies of the metals with a U, and of O₂, F₂ and Cl₂, each have a shift that is fitted to measured formation enthalpies.", "The states at the Fermi level are averaged over about 0.1 eV.", "A label such as V1 counts that element's sites, in the structure's order.", "The formation energy is relative to V's fitted energy, W's fitted energy and O₂'s fitted energy.", "The formation energy isn't corrected for spin–orbit coupling.", "The magnetic orders were compared without spin–orbit coupling, which is strong on W, and can change which is lowest.", "r²SCAN+U can choose the wrong magnetic order, or give one to a crystal that really has none.", "A U can give moments to a compound with one d electron that really has none, as it does the metal SrVO₃, and VO₂, whose ions really pair."], "caution": "Some of these results are doubtful; see the notes after them.", "structure": {"cell": {"a": 12.837, "b": 9.159, "c": 9.223}, "sites": [["V", "4c", 0, 0.0274, 0.25], ["V", "8d", 0.1426, 0.3898, 0.6121], ["W", "8d", 0.1187, 0.2508, 0.9689], ["O", "8d", 0.0242, 0.3167, 0.561], ["O", "8d", 0.0692, 0.1373, 0.1325], ["O", "8d", 0.0846, 0.0816, 0.846], ["O", "8d", 0.1401, 0.421, 0.0828], ["O", "8d", 0.1615, 0.3499, 0.7955], ["O", "8d", 0.2449, 0.3161, 0.5077]], "relaxed_in": "r²SCAN+U (U = 1 eV on V and 3 eV on W)", "before_relaxation": {"source": "a calculated one from the Alexandria database", "space_group": "P2_1/c", "cell": {"a": 9.363, "b": 9.361, "c": 16.123, "beta": 124.47}, "sites": [["V", "4e", 0.0265, 0.1022, 0.1427], ["V", "4e", 0.2535, 0.6097, 0.1453], ["V", "4e", 0.4709, 0.2494, 0.4979], ["W", "4e", 0.134, 0.5336, 0.8859], ["W", "4e", 0.3603, 0.5278, 0.6188], ["O", "4e", 0.0076, 0.7072, 0.8428], ["O", "4e", 0.0536, 0.5794, 0.1448], ["O", "4e", 0.084, 0.0012, 0.2512], ["O", "4e", 0.1608, 0.5528, 0.4733], ["O", "4e", 0.2117, 0.5569, 0.0211], ["O", "4e", 0.2152, 0.0946, 0.1337], ["O", "4e", 0.2933, 0.1362, 0.4274], ["O", "4e", 0.2993, 0.6925, 0.6565], ["O", "4e", 0.3469, 0.6505, 0.9178], ["O", "4e", 0.429, 0.1327, 0.0649], ["O", "4e", 0.4414, 0.5093, 0.254], ["O", "4e", 0.4925, 0.6557, 0.5814]]}}, "values": {"formation_energy_eV_per_atom": -2.255, "energy_above_hull_meV_per_atom": 85, "band_gap_eV": 0.0, "states_at_fermi_level_per_eV_per_atom": 0.15, "unenhanced_sommerfeld_coefficient_mJ_per_K2_per_mol_of_atoms": 0.35, "density_g_per_cm3": 4.36, "volume_Å3_per_atom": 15.95, "magnetic_order": "ferromagnetic", "kind_of_order_is_decided_in_this_method": true, "net_moment_μB_per_formula_unit": 3.0, "band_gap_with_spin_orbit_eV": 0.0, "states_at_fermi_level_with_spin_orbit_per_eV_per_atom": 0.15, "dimensions_of_bonding": 3, "is_polar": false, "nearest_neighbours_Å": {"V–O": 1.72, "W–O": 1.89}, "neighbours": {"V1 and V2": "4 O at 1.72 to 1.76 Å [VO₄ tetrahedron]", "W": "6 O at 1.89 to 1.97 Å [WO₆ octahedron, angles 87 to 93°]", "O1, O2, O3, O4, O5 and O6": "1 V at 1.72 to 1.76 Å and 1 W at 1.89 to 1.97 Å (V–O–W 150 to 171°)"}, "shortest_distances_of_other_pairs_Å": {"V–W": 3.54}, "lowest_mixture_of_other_formulas": [{"formula": "VO2", "space_group": "P2_1/c", "share_of_atoms": 0.529, "formation_energy_eV_per_atom": -2.465, "structure_is_from": "our own calculations"}, {"formula": "WO3", "space_group": "Pbcn", "share_of_atoms": 0.471, "formation_energy_eV_per_atom": -2.2, "structure_is_from": "the Materials Project"}], "energy_above_that_mixture_meV_per_atom": 85}, "notes_on_the_results": {"notes": ["The crystal's relaxation began in space group P2_1/c with 68 atoms in the primitive cell, and ended within 0.03 Å of the higher symmetry of space group Pbcn.", "Through its 4 O, each V shares corners with 4 W. Through its 6 O, W shares corners with 6 V.", "No other structure of this formula was found to lie lower.", "Occupations of the d shells' natural orbitals, out of 1 for each spin, with U = 1 eV on V and 3 eV on W: V2, majority 0.61, 0.53, 0.33, 0.30, 0.28 and minority 0.28, 0.26, 0.25, 0.20, 0.19; V1, majority 0.46, 0.43, 0.34, 0.32, 0.31 and minority 0.31, 0.29 × 2, 0.24 × 2; W, majority 0.54, 0.48, 0.46, 0.37, 0.36 and minority 0.36, 0.35, 0.25 × 2, 0.24.", "The electrons with a U may settle in several states, and this is the lowest that a search found in this cell.", "The crystal comes out as a metal with its U, which suits insulators: a U favours moments, and an order of charges or orbitals that would open a gap can be missed."]}, "run_times": {"relaxation_and_ground_state": ["The learned potential PET-OMat, first guess at the structure, which DFT may not use (68 atoms): 23 s on 4 vCPUs (AMD EPYC).", "r²SCAN+U single point, 21 runs (68 atoms): from 51 s (4 k-points, spin-polarised, light settings) to 7.6 min (24 k-points, spin-polarised, light settings) on 4 vCPUs, summing to 67 min.", "r²SCAN+U single point, 8 runs (spin-polarised): from 17 s (68 atoms, 4 k-points, light settings) to 3.5 min (136 atoms, 9 k-points) on 16 vCPUs, summing to 12 min.", "r²SCAN+U single point, 6 runs (spin-polarised): from 4 s (68 atoms, 18 k-points, light settings) to 7 s (136 atoms, 9 k-points) on one H100 GPU, summing to 32 s.", "r²SCAN+U single point, 2 runs (136 atoms, 50 k-points, spin-polarised): 7.4 to 8.6 min each on 32 vCPUs (AMD EPYC).", "r²SCAN+U search for the lowest filling of the orbitals (68 atoms, 4 k-points, spin-polarised, light settings): 3.5 min on 16 vCPUs (AMD EPYC).", "r²SCAN+U search for the lowest filling of the orbitals (136 atoms, 4 k-points, spin-polarised, light settings): 34 min on 32 vCPUs (Intel Xeon).", "r²SCAN+U search for the lowest filling of the orbitals (68 atoms, 4 k-points, spin-polarised, light settings): 2.2 min on 4 vCPUs (Intel Xeon).", "r²SCAN+U relaxation, 7 runs (spin-polarised): from 3.1 min (68 atoms, 24 k-points, 17 steps) to 29 min (136 atoms, 18 k-points, 18 steps) on 16 vCPUs, summing to 68 min.", "r²SCAN+U relaxation, 5 runs: from 5 s (68 atoms, 36 k-points, 5 steps) to 28 s (136 atoms, 12 k-points, spin-polarised, 12 steps) on one H100 GPU, summing to 66 s.", "r²SCAN+U single point, 5 runs (68 atoms, 24 k-points, spin-polarised, light settings): 3.3 to 9.9 min each on 16 vCPUs, summing to 24 min.", "r²SCAN+U single point, 2 runs (68 atoms, spin-polarised): 73 s (100 k-points) and 2.1 min (24 k-points, light settings) on one H100 GPU.", "r²SCAN+U single point, with its SCF unconverged (68 atoms, 24 k-points, spin-polarised, light settings): 8.9 min on 16 vCPUs (Intel Xeon).", "r²SCAN+U single point with band energies, 2 runs (68 atoms, 100 k-points, spin-polarised): 3.2 min (bands at 20 k-points) and 4.0 min (bands at 96 k-points) on 16 vCPUs.", "r²SCAN+U single point with band energies (68 atoms, 100 k-points, bands at 21 k-points, spin-polarised): 7 s on one H100 GPU.", "r²SCAN+U single point with density of states (68 atoms, 24 k-points, 192-point k-mesh for the density of states, spin-polarised): 87 s on 16 vCPUs (AMD EPYC).", "r²SCAN+U+SOC single point with density of states (68 atoms, 24 k-points, 192-point k-mesh for the density of states): 49 min on 32 vCPUs (AMD EPYC).", "Together these used 91 vCPU-hours and 5.1 min of an H100."]}}